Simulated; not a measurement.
{"formula": "AsSF", "space_group": "P2_1/m", "property": "band gap under pressure", "method": {"name": "r²SCAN+rVV10, from cells of slightly less and more volume with the shape and atoms relaxed, at 0 K", "program": "dft", "known_error": "In our tests of r²SCAN on nine mostly stiff crystals without moments, the gap's dE/d ln V was on average 1.0 eV from the measured one and its dE/dP 7 meV per GPa, though a soft crystal's error per GPa can be many times that."}, "notes": ["Its molecules, chains or layers are only weakly bound to one another, so the modulus, and any slope per GPa, is rough.", "The remaining notes are on the crystal's structure and ground state.", "The gap in r²SCAN+rVV10 is typically 20 to 30% too narrow, by our tests."], "caution": "The crystal's structure or ground state is in some doubt; see the notes after the results.", "values": {"gap_slope_with_pressure_meV_per_GPa": -195, "gap_slope_with_log_volume_eV": 2.71, "least_direct_gap_slope_with_log_volume_eV": 2.06, "hydrostatic_bulk_modulus_GPa": 13.9}, "structure": {"cell": {"a": 4.668, "b": 3.266, "c": 8.117, "beta": 92.7}, "sites": [["As", "2e", 0.2366, 0.25, 0.1702], ["S", "2e", 0.764, 0.25, 0.6393], ["F", "2e", 0.6166, 0.25, 0.1407]], "relaxed_in": "r²SCAN+rVV10", "starting_structure": "a calculated one from the Alexandria database"}, "ground_state": {"method": "r²SCAN+rVV10", "program": "dft", "energy_above_hull_meV_per_atom": 54, "band_gap_eV": 2.82, "magnetic_order": "none"}, "notes_on_the_results": {"notes": ["With 2% less and more volume (steps of 0.02 in ln V), and the shape and atoms relaxed, the pressure changes by +0.30 and −0.26 GPa, which is a bulk modulus of 13.9 GPa. Each 1% of volume changes a by 0.22%, b by 0.03% and c by 0.73%, and the angles too.", "The r²SCAN+rVV10 gap changes by −54 meV when squeezed and by +55 meV when stretched, so dE/d ln V is 2.71 eV and dE/dP is −195.1 meV per GPa.", "The least direct gap changes by −41 meV when squeezed and by +42 meV when stretched, so its dE/d ln V is 2.06 eV and its dE/dP is −147.9 meV per GPa.", "The remaining notes are on the crystal's structure and ground state.", "The crystal's relaxation began in space group P-1 with 6 atoms in the primitive cell, and ended within 0.03 Å of the higher symmetry of space group P2_1/m.", "Started from a learned potential's guess instead, DFT relaxes the crystal into another form, with space group C2/m and 20.57 Å³ per atom, which is 5 meV per atom lower."]}, "run_times": {"this_property": ["r²SCAN+rVV10 relaxation in a fixed cell, 11 runs (6 atoms, 324 k-points): from 7 s (1 step) to 29 s (6 steps) on 16 vCPUs (AMD EPYC), summing to 2.9 min.", "r²SCAN+rVV10 single point with band energies, 3 runs (6 atoms, 80 k-points): from 9 s (bands at 105 k-points) to 10 s (bands at 111 k-points) on 4 vCPUs (AMD EPYC), summing to 29 s.", "Together these used 48 vCPU-minutes."]}}